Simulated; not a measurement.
{"fragment": "CH2C", "formula": "C2H2", "covered_by": "C*, 4 in the cell, or 3.9 a nm²", "face": "Ir(111)", "about": "Part of a network of reactions for the thermal atomic layer deposition of Ir on itself. The slab was cut from the crystal at rev-vdW-DF2's lattice (a = 3.859 Å), and is 11.1 Å thick, with its lowest 67% of atoms held. In rev-vdW-DF2's tests of this slab with Cl, CO and an adatom, a finer k-mesh than the energies' moved an energy of adsorption by up to 0.02 eV (1.0%), a wider cell (where the site was the same) by 0.05 eV (2.3%), and more held layers by 0.06 eV (2.9%), where the percentages are of those energies' mean size.", "method": "Plane-wave PAW DFT in our DFT code. rev-vdW-DF2 made the structures and vibrations, from starts that learned potentials proposed, and r²SCAN+rVV10, optB88-vdW and RPBE are single points on those structures. optB88-vdW is close kin to rev-vdW-DF2, so their agreement shows little. RPBE has no dispersion, so it binds large fragments too weakly, to the slab and to each other. A star marks what is adsorbed. Energies are electronic, with no zero-point energy unless they say so. PET-MAD ran with D3 dispersion. The slab is Ir96, with its lowest 64 atoms held, in a cell of 1.03 nm² by 27.5 Å, with a dipole correction. Its k-mesh is 2×2 shifted for structures and 3×3 shifted for energies, which are extrapolated from a Gaussian smearing of 0.2 eV. Each energy had a search for lower electronic states. rev-vdW-DF2's also tested for a magnet, and the other methods have spin only where it found one. In a bond or a structure the slab's atoms are marked (s) and the layer's (l), and z is from the slab's highest atom under the layer alone. Atoms count as bonded within 1.22 times the sum of their covalent radii plus 0.1 Å, and hollows of different stacking aren't told apart. Wavenumbers are with the slab held still, so by the reduced mass the stretch of a bond to one of its atoms is too low, by up to about half where that atom is much the lighter. The layer is held still too, so the stretch of a heavy atom's bond to one of its light atoms can be several times too low. The layer's copies are spectators, and whatever the equation names is added to them. Every structure has that same count, which stay whole on the slab but are arranged anew, and its energy is taken against the layer alone, as its own search arranged it, which needn't be the lowest way. What is added can squeeze the spectators into the rest of a small cell, which can cost more than on a wide face at this coverage. Only a metal atom that is added, bare or in a complex, may bond to spectators, and not if one of its ligands is their like. Any other bond to one counts as another species, and so as another step. Whether such a layer would form, or last at a process's temperature, isn't tested here.", "the_layer_alone_in_rev-vdW-DF2": {"copies_by_their_bonds": {"C to 3 Ir": 4}}, "known_errors": ["Against 9 binding energies of H, O and small molecules on Ru, Rh and Ir, derived from measurements, the mean absolute error was 0.33 eV (29% of the mean size) in rev-vdW-DF2, 0.49 (43%) in r²SCAN+rVV10, 0.33 (29%) in optB88-vdW and 0.29 (25%) in RPBE. In rev-vdW-DF2, all of them were too strong. RPBE's error is mostly that of NH₃ and two alkanes, which it binds too weakly or not at all. In rev-vdW-DF2, 7 differences between them of over 0.2 eV (0.61 on average) were 25% off, and 100% had the right sign. So rev-vdW-DF2 missed our pass mark (0.2 eV and 25%, with differences under 50% off and 85% right in sign). Trends between faces are barely tested. No measured case had a halogen, a precursor or a large ligand, or was on Mo or a compound.", "That check is of clean faces. Among spectators only two values were checked, water's binding among O on Ru and CO's barrier to burning among O on Rh (with 0.44 of a layer, against the measured 0.5), and the mean absolute error was 0.18 eV (20% of the mean size) in rev-vdW-DF2, 0.33 (37%) in r²SCAN+rVV10, 0.18 (21%) in optB88-vdW and 0.27 (30%) in RPBE. These are too few for a pass.", "A lower arrangement may exist. A fragment that is no step's reactant has seldom had such a start.", "Of 161 random states and tops on covered faces, a search twice as long from another seed found one lower by over 0.1 eV for 29 (18%), by 1.12 eV at most, and only a higher one for 25. It found one for 1 of the 2 that had none.", "In 14 random cases with no spin in the narrower cells, VASP's r²SCAN+rVV10 gave the saddles' heights over their two ends within 0.008 eV of this program's on average (1.0% of their mean size), and 0.04 eV at worst."], "search": "The learned potential PET-MAD relaxed 72 starts, and then 32 changes to the lowest. Some were set aside, as it bonded to a spectator (11 starts). Another learned potential relaxed the lowest again. DFT relaxed 4 of the proposed structures.", "reaction": "2 CH4(g) → CH2C* + 3 H2(g)", "its_energy_eV": {"covered": {"rev-vdW-DF2": 1.83, "r²SCAN+rVV10": 1.92, "optB88-vdW": 1.9, "RPBE": 2.61, "range": "0.78 eV, 38% of their mean size (0.09 eV without RPBE)", "signs": "agree"}, "clean": {"rev-vdW-DF2": 1.35, "r²SCAN+rVV10": 1.41, "optB88-vdW": 1.43, "RPBE": 2.09}}, "rise_from_the_clean_face_eV": {"rev-vdW-DF2": 0.49, "r²SCAN+rVV10": 0.51, "optB88-vdW": 0.47, "RPBE": 0.52, "range": "0.05 eV, 10% of their mean size (0.04 eV without RPBE)", "signs": "agree"}, "in_rev-vdW-DF2": {"bonded": "C to 3 Ir; C to 1 Ir", "bonded_on_the_clean_face": "C to 3 Ir; C to 1 Ir", "bonds_to_the_slab_Å": {"C1–Ir(s)": [1.99, 2.0, 2.12], "C2–Ir(s)": [2.24]}, "own_bonds_Å": {"C1–C2": 1.41, "C2–H3": 1.09, "C2–H4": 1.09}, "bader_charge_e": -0.27, "bader_charges_e": {"C1": -0.36, "C2": -0.06, "H3": 0.08, "H4": 0.08}, "work_function_eV": {"the_layer_alone": 5.92, "with_it": 5.53}, "wavenumbers_cm-1": "217 265 410 469 542 720 928 977 1259 1412 3012 3098", "to_the_nearest_spectators_Å": ["H3–C(l) 3.06", "H4–C(l) 3.56", "C1–C(l) 4.09"], "structure_Å": "C1 0.00 0.00 1.29; C2 -0.04 -1.09 2.18; H3 0.88 -1.41 2.68; H4 -0.97 -1.34 2.69; Ir(s) -0.05 -1.70 0.02; Ir(s) -1.36 0.73 0.02; Ir(s) 1.38 0.66 0.02; C(l) 2.72 -3.23 1.05; C(l) -4.10 -0.89 1.06; C(l) 1.22 3.90 1.09"}, "run_times": ["a search for a fragment's layers with the learned potential PET-MAD (116 atoms): 1,825 s on 16 vCPUs (AMD EPYC).", "anneals by molecular dynamics, and relaxations with a learned potential, and not DFT (100 atoms): 67 s on one shared H100.", "relaxations with a learned potential, and not DFT, 2 runs (100 to 104 atoms): 1 s each on one shared H100.", "rev-vdW-DF2 relaxation of a slab in our DFT code, 9 runs (100 to 104 atoms): 51 to 362 s each on 16 vCPUs (AMD EPYC, Intel Xeon).", "rev-vdW-DF2 single point on a slab in our DFT code, with a search for lower electronic states, 3 runs (100 to 104 atoms): 84 to 726 s each on 16 vCPUs (AMD EPYC).", "a search for a fragment's poses with the learned potential PET-MAD (100 atoms): 146 s on 16 vCPUs (AMD EPYC).", "a search for a fragment's poses among spectators with the learned potential PET-MAD (104 atoms): 196 s on 16 vCPUs (AMD EPYC).", "r²SCAN+rVV10 single point on a slab in our DFT code, with a search for lower electronic states, 2 runs (100 to 104 atoms): 222 to 276 s each on 16 vCPUs (AMD EPYC).", "optB88-vdW single point on a slab in our DFT code, with a search for lower electronic states, 2 runs (100 to 104 atoms): 59 to 196 s each on 16 vCPUs (AMD EPYC, Intel Xeon).", "RPBE single point on a slab in our DFT code, with a search for lower electronic states, 2 runs (100 to 104 atoms): 48 to 204 s each on 16 vCPUs (AMD EPYC, Intel Xeon).", "rev-vdW-DF2 force constants of an adsorbate by finite differences in our DFT code (104 atoms): 545 s on 16 vCPUs (AMD EPYC)."]}